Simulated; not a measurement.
{"series": "Co in the voids of amorphous diborides", "what_changes": "the metal", "about": "These values are gathered from the members' own records, and the series may have further members that aren't given here. A pair of members is compared in the methods that have both. The methods disagree on it if two put it in opposite orders, each by more than any stated margin, and it's otherwise too close to tell if one is within that margin. Signs are counted likewise. A percentage is null where the mean size is within the margin. Agreement between methods doesn't show that they're right.", "quantities": [{"quantity": "the mean solution energy of an extra atom that was put into a void, against its element, in eV", "methods_and_checks": ["Plane-wave PAW DFT, on paths that a learned potential proposed, in cells of 100 to 120 atoms that learned potentials quenched. The other methods are single points on them, and PBEsol's and RPBE's are scaled to their own volumes. This missed its check. It rests on three loose measurements of Cu's activation energy, with a mark of 25% on average. The last probably includes the energy of solution, and our mean top over the element is 58% under it. We found no value that we could use for amorphous Ta–N, Ta–Si–N, Ti–Si–N, W–N or a carbide. In 32 scored cases in metallic glasses the same barrier was on average 53% off, and too low in all. So these single hops' barriers and rates shouldn't be taken for those of long-range diffusion. No solution energy was checked. Sites differ, so in nitrides and carbides a case's mean solution energy has a standard error of about 0.24 eV (34% of its typical size), and its mean barrier one of 0.23 eV (18%). In other hosts those are 0.16 eV (26%) and 0.18 eV (16%)."], "members": [{"member": "amorphous TiB₂"}, {"member": "amorphous ZrB₂"}, {"member": "amorphous TaB₂"}]}, {"quantity": "the mean barrier of the lowest single hop that was found from where it came to rest, in eV", "methods_and_checks": ["Plane-wave PAW DFT, on paths that a learned potential proposed, in cells of 100 to 120 atoms that learned potentials quenched. The other methods are single points on them, and PBEsol's and RPBE's are scaled to their own volumes. This missed its check. It rests on three loose measurements of Cu's activation energy, with a mark of 25% on average. The last probably includes the energy of solution, and our mean top over the element is 58% under it. We found no value that we could use for amorphous Ta–N, Ta–Si–N, Ti–Si–N, W–N or a carbide. In 32 scored cases in metallic glasses the same barrier was on average 53% off, and too low in all. So these single hops' barriers and rates shouldn't be taken for those of long-range diffusion. No solution energy was checked. Sites differ, so in nitrides and carbides a case's mean solution energy has a standard error of about 0.24 eV (34% of its typical size), and its mean barrier one of 0.23 eV (18%). In other hosts those are 0.16 eV (26%) and 0.18 eV (16%)."], "members": [{"member": "amorphous TiB₂"}, {"member": "amorphous ZrB₂"}, {"member": "amorphous TaB₂"}]}, {"quantity": "the mean energy at that hop's top, against the guest's element, in eV", "methods_and_checks": ["Plane-wave PAW DFT, on paths that a learned potential proposed, in cells of 100 to 120 atoms that learned potentials quenched. The other methods are single points on them, and PBEsol's and RPBE's are scaled to their own volumes. This missed its check. It rests on three loose measurements of Cu's activation energy, with a mark of 25% on average. The last probably includes the energy of solution, and our mean top over the element is 58% under it. We found no value that we could use for amorphous Ta–N, Ta–Si–N, Ti–Si–N, W–N or a carbide. In 32 scored cases in metallic glasses the same barrier was on average 53% off, and too low in all. So these single hops' barriers and rates shouldn't be taken for those of long-range diffusion. No solution energy was checked. Sites differ, so in nitrides and carbides a case's mean solution energy has a standard error of about 0.24 eV (34% of its typical size), and its mean barrier one of 0.23 eV (18%). In other hosts those are 0.16 eV (26%) and 0.18 eV (16%)."], "members": [{"member": "amorphous TiB₂"}, {"member": "amorphous ZrB₂"}, {"member": "amorphous TaB₂"}]}]}